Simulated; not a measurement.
{"film": "amorphous Ga–Zn oxide (Ga:Zn = 1:1)", "defect": "one added H", "method": "Plane-wave PAW DFT in VASP 6.6.1, with the potentials In_d, Ga_d_GW, Zn, O and H, at 450 eV, in a periodic amorphous cell of about 72 metal atoms, made self-consistent at the one k-point (¼, ¼, ¼). Each run begins with a rough one in PBEsol, which in a charged cell gives a BRMIX warning, as it starts from neutral atoms. Every run is a single point at a structure that r²SCAN relaxed in our DFT code, in a cell that a learned potential had quenched. A defect's structure is a minimum from a search about one site. It needn't be the lowest there, nor its charge the stable one. The cell has one defect for about 100 O, and a uniform background cancels any charge. Its O are matched to the perfect film's by the least movement, which also names any vacant site, and a distance from the defect is from the nearest of that site and its H. r²SCAN and LAK are meta-GGAs, and HSE06 is a screened hybrid. A quadrupole coupling, as NMR sees it, is C_Q = eQV_zz/h, where V_zz is the largest principal value in size of the electric field gradient at the nucleus, with the atoms at rest and no spin. η is that tensor's asymmetry, from 0 to 1, and near 1 the sign of C_Q means little. Q is 2.85783 for ²H, −25.58 for ¹⁷O, 772 for ¹¹⁵In, 107 for ⁷¹Ga and 122 for ⁶⁷Zn, in mb (Pyykkö, Mol. Phys. 116, 1328, 2018), the last good to 8%. The cores are frozen, so their polarisation is left out. The atoms described are any H, any hydroxyl's O, the nearest metal to any H on metal and, where electrons are trapped, the nearby metal or pair of metals whose spheres gain most s electrons in r²SCAN. Beside an H, those must also match the metals that hold the electrons in our DFT code. If that leaves no O or no metal, the most changed one is added, which is that within 4 Å whose 1s level the defect moves most, up or down. In, Ga and Zn count as bonded to O within 2.65, 2.35 and 2.5 Å, and to H within 2.45, 2.2 and 2.25, and H to O within 1.3.", "film's_making": "The film is modelled by 8 cubic, periodic and stoichiometric cells of 162 atoms, with no surface and no hydrogen of their own. A learned potential cooled each from a melt, at 10 K/ps from 1,900 to 700 K, at no pressure. r²SCAN relaxed the cells to zero pressure, though a cube keeps a shear stress of about 1 GPa, and aged them: it put a vacancy (neutral, and +2) or a proton at each O, or a hydride beside each metal atom, relaxed, undid that and relaxed again, and kept any form that was over 0.04 eV lower with no O–O or metal–metal bond. A wider search can still find lower ones. A sputtered or ALD film isn't made so, and its structure may differ.", "known_errors": "Against PySCF's r²SCAN with all electrons in 11 small molecules, the gradients at In, Ga and Zn were on average 10 to 12% too small with the usual potentials, and 2 to 4% with semicore ones, which free the next s and p shells. With either they were about 4% too small at O, and 3% too large at H. In four cells of amorphous InGaZnO₄, semicore potentials raised In's by 10%, Ga's by 9% and Zn's by 4%. No value here is corrected for that. In five defects' cells with the usual potentials, a cutoff of 600 eV or four k-points moved an element's in r²SCAN by under 1% on average. No larger cell was tried, and no second code has repeated a film.", "lab_check": "Against seven measured couplings of Zn, Ga and O in crystalline oxides and hydroxides, r²SCAN's median miss was 20%, which misses our bar of 15%, LAK's 20% and HSE06's 18%. r²SCAN's were 20 to 26% too small at three Ga, 43% at the one Zn, and up to 17% too large at three O. With semicore potentials, which we tried afterwards, its median miss was 18%. We found none at In or H, or in a film.", "series": "Quadrupole couplings: added H atoms in amorphous Ga–Zn oxide (Ga:Zn = 1:1)", "cell": {"name": "cell 3, site 80", "atoms_with_no_defect": "Ga36 Zn36 O90", "side_Å": 12.71, "film's_density_g/cm³": 5.17}, "charge": "−1", "hydrogen_is": "H on metal", "atoms_within_4_Å_of_the_defect_or_described_below,_by_their_numbers_in_this_cell,_xyz_in_Å": "H 162: 0.00 0.00 0.00; Zn 62: -1.25 0.74 -0.86; Zn 66: 1.38 1.01 -0.13; O 116: -1.49 -1.69 1.10; O 151: -0.06 2.55 -0.30; O 101: 2.08 0.01 -1.61; O 119: -1.16 -1.20 -2.19; Zn 55: 0.67 -0.69 -2.65; O 136: 0.27 1.55 2.53; O 145: -2.91 0.79 0.21; Zn 39: -1.47 -2.62 -0.64; Ga 18: -2.80 -0.47 1.53; Ga 32: -0.31 2.95 1.48; O 142: -1.36 1.87 -2.42; O 80: 0.44 -3.28 -0.68; O 128: 2.75 1.89 0.97; Ga 30: -0.88 -2.37 2.68; Zn 63: -0.29 0.32 3.86; O 147: -2.11 -0.16 3.28; Zn 37: 2.11 1.75 2.89", "about_this_form": ["This form came from a search for H on metal, which usually isn't the lowest at this charge: in r²SCAN a hydroxyl beside a metal–metal bond is often lower."], "nuclei": [{"nucleus": "²H of atom 162", "is": "an H on metal", "neighbours_(and_how_many_O_each_metal_has)": "Zn at 1.69 Å (4 O), Zn at 1.71 Å (3 O); nearest O at 2.50 and 2.57 Å", "C_Q_MHz": {"r²SCAN": 0.042, "LAK": 0.043, "HSE06": 0.044}, "η": {"r²SCAN": 0.84, "LAK": 0.83, "HSE06": 0.83}}, {"nucleus": "¹⁷O of atom 151", "is": "the most changed O within 4 Å", "neighbours_(and_how_many_O_each_metal_has)": "Ga at 1.84 Å (4 O), Ga at 1.93 Å (5 O), Zn at 2.12 Å (3 O), Zn at 2.23 Å (4 O)", "from_the_defect_Å": 2.57, "in_the_perfect_film": "Ga at 1.88 Å (4 O), Zn at 1.97 Å (3 O), Ga at 2.12 Å (5 O), Zn at 2.16 Å (4 O)", "moved_from_there_Å": 0.31, "in_the_perfect_film_in_r²SCAN": {"C_Q_MHz": 2.03, "η": 0.22}, "C_Q_MHz": {"r²SCAN": 3.85, "LAK": 3.71, "HSE06": 3.95}, "η": {"r²SCAN": 0.79, "LAK": 0.74, "HSE06": 0.83}}, {"nucleus": "⁶⁷Zn of atom 62", "is": "the nearest metal to an H on metal", "neighbours": "O at 1.93, 1.98, 2.23 and 2.36 Å; H at 1.69 Å; nearest metal Zn at 2.74 Å", "from_the_defect_Å": 1.69, "in_the_perfect_film": "O at 1.90, 1.90, 2.09 and 2.16 Å; nearest metal Zn at 3.08 Å", "moved_from_there_Å": 0.29, "in_the_perfect_film_in_r²SCAN": {"C_Q_MHz": -27.0, "η": 0.85}, "C_Q_MHz": {"r²SCAN": 22.4, "LAK": 23.3, "HSE06": 23.4}, "η": {"r²SCAN": 0.58, "LAK": 0.58, "HSE06": 0.6}}], "other_atoms_within_4_Å": {"columns": "the atom (and its neighbours), its distance from the defect in Å, C_Q in MHz in the perfect film in r²SCAN, the same here in r²SCAN, LAK and HSE06, and η here in r²SCAN", "rows": ["Zn 66 (3 O and 1 H, was 3 O) 1.71 48.8 32.1 32.8 32.7 0.25", "O 116 (Ga2Zn) 2.50 4.36 5.47 5.16 5.63 0.44", "O 101 (GaZn2) 2.62 4.93 4.55 4.27 4.72 0.92", "O 119 (GaZn3) 2.76 -2.45 3.11 2.95 3.23 0.73", "Zn 55 (4 O) 2.82 16.4 -21.1 -21.4 -22.1 0.89", "O 136 (GaZn2) 2.98 -4.13 4.42 4.10 4.61 0.97", "O 145 (GaZn3, was GaZn2) 3.02 3.62 -3.02 -2.97 -3.15 0.98", "Zn 39 (5 O) 3.07 -9.5 -6.8 -7.0 -6.8 0.91", "Ga 18 (4 O) 3.22 15.6 -15.7 -15.8 -16.6 0.94", "Ga 32 (4 O) 3.31 -6.7 -4.5 -4.4 -4.6 0.66", "O 142 (Ga2Zn) 3.35 5.18 5.09 4.68 5.29 0.67", "O 80 (Ga2Zn) 3.38 5.78 5.48 5.10 5.67 0.65", "O 128 (GaZn3) 3.48 2.98 2.56 2.43 2.65 0.67", "Ga 30 (4 O) 3.68 16.2 16.5 16.6 17.3 0.73", "Zn 63 (4 O) 3.88 18.3 20.9 21.2 21.0 0.32", "O 147 (Ga2Zn) 3.90 3.96 3.95 3.67 4.14 0.55", "Zn 37 (4 O) 3.98 -17.8 17.9 18.2 18.2 0.93"]}, "run_times": ["r²SCAN ground state, with core levels and field gradients, in VASP, 2 runs (162 to 163 atoms): 385 to 614 s each on 16 vCPUs (AMD EPYC, Intel Xeon).", "LAK ground state, with core levels and field gradients, in VASP (163 atoms): 675 s on 16 vCPUs (Intel Xeon).", "HSE06 ground state, with core levels and field gradients, in VASP (163 atoms): 3,314 s on 16 vCPUs (AMD EPYC)."]}